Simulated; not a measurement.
{"formula": "LaNiZnGa2", "space_group": "Imm2", "property": "electric field gradients and quadrupole couplings", "method": {"name": "r²SCAN", "program": "our DFT code", "known_error": "In our tests on 74 crystals, 83 quadrupole couplings of various elements lay typically 10% from the measured ones, and within 25% four times in five, though small ones can be far off."}, "notes": ["The gradients are for atoms at rest. Vzz is the tensor's principal value of largest size. A coupling is the size of eQVzz/h, for the isotope's tabulated quadrupole moment Q (Stone, IAEA, INDC(NDS)-0833, 2021). A site's number counts its element's sites in the structure's order.", "The gradient at Ni is less sure than the known error says. In our repeats of gradients over 0.3 × 10²¹ V/m² that passed our other checks, our DFT code's and VASP's sizes differed by over a quarter at 17 of 48 sites of Ni and 12 of 44 of Ir, against 4% of all others."], "caution": "Some of these results are doubtful; see the notes after them.", "values": {"sites": {"La": {"Vzz_1e21_V_per_m2": 8.93, "asymmetry": 0.14, "isotope": "139La", "quadrupole_coupling_size_MHz": 44.5, "highest_NQR_line_MHz": 9.51}, "Ni": {"Vzz_1e21_V_per_m2": 0.69, "asymmetry": 0.9, "isotope": "61Ni", "quadrupole_coupling_size_MHz": 2.71, "highest_NQR_line_MHz": 1.53}, "Zn": {"Vzz_1e21_V_per_m2": 2.85, "asymmetry": 0.33, "isotope": "67Zn", "quadrupole_coupling_size_MHz": 8.42, "highest_NQR_line_MHz": 2.47}, "Ga1": {"Vzz_1e21_V_per_m2": -0.58, "asymmetry": 0.76, "Vzz_axis": "along c (towards a neighbouring Ni)", "isotope": "69Ga", "quadrupole_coupling_size_MHz": 2.4, "highest_NQR_line_MHz": 1.31}, "Ga2": {"Vzz_1e21_V_per_m2": 5.66, "asymmetry": 0.1, "Vzz_axis": "along b", "isotope": "69Ga", "quadrupole_coupling_size_MHz": 23.4, "highest_NQR_line_MHz": 11.7}}}, "structure": {"cell": {"a": 4.256, "b": 4.256, "c": 10.257}, "sites": [["La", "2a", 0, 0, 0], ["Ni", "2a", 0, 0, 0.3742], ["Zn", "2b", 0, 0.5, 0.2548], ["Ga", "2a", 0, 0, 0.6044], ["Ga", "2b", 0, 0.5, 0.7592]], "relaxed_in": "r²SCAN", "starting_structure": "a calculated one from the Alexandria database"}, "ground_state": {"method": "r²SCAN", "program": "our DFT code", "energy_above_hull_meV_per_atom": 47, "magnetic_order": "none"}, "notes_on_the_results": {"notes": ["By Löwdin's projections, Ga1's p orbital along the axis of Vzz holds 0.84 electrons, and the two across it 0.85 each on average; Ga2's p orbital along the axis of Vzz holds 0.77 electrons, and the two across it 0.87 each on average. These counts move charge from anions to cations, so they compare only between sites with like neighbours, and to about 0.03 electron. In our tests an imbalance of under 0.2 electron followed the gradient poorly.", "At La, Ni and Zn, a coarser mesh of k-points may change the gradient by up to a quarter, or by 0.04 × 10²¹ V/m² where it is small.", "Where the asymmetry is near 1, Vzz's sign and axis say little."]}, "run_times": {"this_property": ["Our DFT code, r²SCAN single point with electric field gradients (5 atoms, 4,500 k-points): 19 s on 16 vCPUs (AMD EPYC).", "Our DFT code, r²SCAN single point with electric field gradients (5 atoms, 2,025 k-points): 68 s on 4 vCPUs (Intel Xeon).", "Our DFT code, r²SCAN single point (5 atoms, 960 k-points): 33 s on 4 vCPUs (AMD EPYC).", "Together these used 12 vCPU-minutes."]}}